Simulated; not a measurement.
{"fragment": "SiH", "formula": "SiH", "face": "CoSi₂(111)", "about": "Part of a network of reactions for the thermal atomic layer deposition of CoSi2 on itself. The slab was cut from the crystal at rev-vdW-DF2's lattice (a = 5.349 Å), and is 10.7 Å thick, with its lowest 50% of atoms held and Si outermost. In rev-vdW-DF2 it had the lowest surface energy of 18 endings of 9 low-index faces that aren't polar, each in its smallest cell, at chemical potentials midway between those of the film's equilibria with its two neighbouring solids. In rev-vdW-DF2's tests of this slab with Cl, CO and an adatom, a finer k-mesh than the energies' moved an energy of adsorption by up to 0.02 eV (1.6%), a wider cell (where the site was the same) by 0.01 eV (1.2%), and more held layers by 0.09 eV (7.5%), where the percentages are of those energies' mean size.", "method": "Plane-wave PAW DFT. rev-vdW-DF2 made the structures and vibrations, from starts that learned potentials proposed, and r²SCAN+rVV10, optB88-vdW and RPBE are single points on those structures. optB88-vdW is close kin to rev-vdW-DF2, so their agreement shows little, and RPBE has no dispersion, so it binds large fragments too weakly. A star marks what is adsorbed. Each fragment is alone in its cell on a clean face, where a film that grows is crowded and rough. Energies are electronic, with no zero-point energy unless they say so. The slab is Co36Si72, with its lowest 54 atoms held, in a cell of 1.12 nm² by 27.5 Å, with a dipole correction. Its k-mesh is 2×2 shifted for structures and 3×3 shifted for energies, which are extrapolated from a Gaussian smearing of 0.2 eV. Each energy had a search for lower electronic states. rev-vdW-DF2's also tested for a magnet, and the other methods have spin only where it found one. Free molecules and solids were relaxed in rev-vdW-DF2 too, in cells and meshes of their own, and each method has one cutoff for them and the slab. Atoms count as bonded within 1.22 times the sum of their covalent radii plus 0.1 Å, and hollows of different stacking aren't told apart. Wavenumbers are with the slab held still, so by the reduced mass the stretch of a bond to one of its atoms is too low, by up to about half where that atom is much the lighter.", "search": "The learned potential PET-MAD relaxed 32 starts, which were made by docking it at random sites. It then tried 16 changes to the lowest. Another learned potential relaxed 48 more starts. DFT relaxed 2 of the proposed structures.", "known_errors": ["Against 9 binding energies of H, O and small molecules on Ru, Rh and Ir, derived from measurements, the mean absolute error was 0.33 eV (29% of the mean size) in rev-vdW-DF2, 0.49 (43%) in r²SCAN+rVV10, 0.33 (29%) in optB88-vdW and 0.29 (25%) in RPBE. In rev-vdW-DF2, all of them were too strong. RPBE's error is mostly that of NH₃ and two alkanes, which it binds too weakly or not at all. In rev-vdW-DF2, 7 differences between them of over 0.2 eV (0.61 on average) were 25% off, and 100% had the right sign. So rev-vdW-DF2 missed our pass mark (0.2 eV and 25%, with differences under 50% off and 85% right in sign). Trends between faces are barely tested. No measured case had a halogen, a precursor or a large ligand, or was on Mo or a compound.", "A random 75 early fragments were searched again, about three times as hard and from another seed. In rev-vdW-DF2 that found a state over 0.1 eV lower (3% of a mean formation energy) in 6 of them, by at most 0.8 eV. The larger ones among them had had about 50 to 65 starts on PET-MAD, where later ones have 112."], "formation_energy_eV": {"reaction": "SiH4(g) → SiH* + 1.5 H2(g)", "rev-vdW-DF2": -0.69, "r²SCAN+rVV10": -1.0, "optB88-vdW": -0.46, "RPBE": -0.57, "range": "0.54 eV, 79% of their mean size (0.54 eV without RPBE)", "signs": "agree"}, "in_rev-vdW-DF2": {"bonded": "Si to 3 Co and 4 Si", "bonds_to_the_slab_Å": {"Si1–Si(s)": [2.47, 2.47, 2.48, 2.51], "Si1–Co(s)": [2.5, 2.5, 2.51]}, "own_bonds_Å": {"Si1–H2": 1.49}, "bader_charge_e": 0.26, "bader_charges_e": {"Si1": 0.86, "H2": -0.6}, "work_function_eV": {"clean": 5.15, "with_it": 4.94}, "d_band_centre_of_the_bonded_atoms_when_clean_eV": -1.26, "largest_move_of_a_slab_atom_Å": 0.2, "wavenumbers_cm-1": "222 222 280 579 579 2113", "poses_and_their_eV_above_it_on_the_structures_mesh": [["Si to 3 Co and 4 Si", 0.0], ["Si to 1 Co and 2 Si", 0.57]], "structure_Å": "Si1 0.00 0.00 0.87; H2 0.00 0.00 2.36; Si(s) 0.00 0.00 -1.64; Co(s) -1.79 -1.03 -0.55; Co(s) 1.78 -1.03 -0.55; Co(s) 0.00 2.06 -0.55; Si(s) 2.02 1.18 0.06; Si(s) -0.01 -2.34 0.06; Si(s) -2.03 1.17 0.06"}, "run_times": ["a search for a fragment's poses with the learned potential PET-MAD (110 atoms): 175 s on 16 vCPUs (AMD EPYC).", "relaxations with a learned potential, and not DFT (110 atoms): 5 s on one shared H100.", "rev-vdW-DF2 relaxation of a slab, 3 runs (108 to 110 atoms): 32 to 104 s each on 16 vCPUs (AMD EPYC).", "rev-vdW-DF2 single point on a slab, with a search for lower electronic states, 3 runs (108 to 110 atoms): 19 to 407 s each on 16 vCPUs (AMD EPYC).", "r²SCAN+rVV10 single point on a slab, with a search for lower electronic states, 2 runs (108 to 110 atoms): 115 to 244 s each on 16 vCPUs (AMD EPYC).", "optB88-vdW single point on a slab, with a search for lower electronic states, 2 runs (108 to 110 atoms): 45 to 74 s each on 16 vCPUs (AMD EPYC).", "RPBE single point on a slab, with a search for lower electronic states, 2 runs (108 to 110 atoms): 34 to 73 s each on 16 vCPUs (AMD EPYC).", "rev-vdW-DF2 force constants of an adsorbate by finite differences in the DFT code (110 atoms): 236 s on 16 vCPUs (AMD EPYC)."]}